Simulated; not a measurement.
{"formula": "PtNb8Se20", "space_group": "C2/m", "property": "relaxed structure and formation energy", "method": {"name": "r²SCAN+rVV10", "program": "dft", "known_error": "On layered crystals in our tests, it missed measured formation enthalpies by 0.08 eV per atom and volumes by 1.9% on average. Its competing phases and elements may have used one too. Put on one zero, their energies agreed within 0.13 meV per atom in nine of ten, but about one magnetic run in fifty ended in another state."}, "notes": ["A learned potential took the relaxation's first steps, and DFT finished it. No distortion of lower symmetry was looked for, except any that an order of spins or orbitals brings, so the crystal may be unstable against one.", "The values with spin–orbit coupling rest on a further run, with no atom moved and the spins started along c. All the others leave it out.", "The hull is built from a list of measured and predicted phases of these elements, in the same method. Most of those were relaxed by a learned potential and then loosely by DFT, which in a few left the potential's cell as it was.", "In our tests the cohesive energies of 22 transition metals missed by 0.4 eV per atom on average, and a compound carries its elements' errors in proportion.", "The states at the Fermi level are averaged over about 0.1 eV.", "A label such as Nb1 counts that element's sites, in the structure's order.", "The formation energy is relative to fcc Pt, bcc Nb and trigonal Se.", "Our list of phases has no other structure of this formula, so none was compared.", "r²SCAN+rVV10 can give a metal moments that are too large, or that the real one lacks, and can choose the wrong order."], "values": {"formation_energy_eV_per_atom": -0.894, "energy_above_hull_meV_per_atom": 0, "cohesive_energy_eV_per_atom": 4.84, "band_gap_eV": 0.0, "states_at_fermi_level_per_eV_per_atom": 0.24, "unenhanced_sommerfeld_coefficient_mJ_per_K2_per_mol_of_atoms": 0.57, "density_g_per_cm3": 6.38, "volume_Å3_per_atom": 22.61, "magnetic_order": "antiferromagnetic", "kind_of_order_is_decided_in_this_method": true, "net_moment_μB_per_formula_unit": 0.0, "formation_energy_with_spin_orbit_eV_per_atom": -0.891, "band_gap_with_spin_orbit_eV": 0.0, "states_at_fermi_level_with_spin_orbit_per_eV_per_atom": 0.25, "dimensions_of_bonding": 2, "is_polar": false, "nearest_neighbours_Å": {"Se–Se": 2.36, "Pt–Se": 2.43, "Nb–Se": 2.58}, "neighbours": {"Pt": "4 Se (2 at 2.43 and 2 at 2.46 Å) and 4 Nb at 3.23 Å [PtSe₄ square]", "Nb1": "6 Se (3 at 2.59, 1 at 2.61 and 2 at 2.62 Å) and 6 Nb (2 at 3.46, 2 at 3.48 and 2 at 3.49 Å) [NbSe₆ trigonal prism]", "Nb2": "7 Se at 2.61 to 2.82 Å and 4 Nb (2 at 3.46 and 2 at 3.49 Å)", "Nb3": "8 Se at 2.65 to 2.78 Å", "Nb4": "6 Se (1 at 2.58, 4 at 2.60 and 1 at 2.62 Å), 2 Pt at 3.23 Å and 4 Nb (2 at 3.46 and 2 at 3.48 Å) [NbSe₆ trigonal prism]", "Se1 and Se4": "1 Pt at 2.43 to 2.46 Å and 2 Nb at 2.60 Å", "Se2": "1 Se at 2.36 Å and 2 Nb at 2.65 Å", "Se3": "2 Se at 2.36 and 3.05 Å and 2 Nb at 2.67 Å", "Se5 and Se8": "3 Nb at 2.59 to 2.62 Å and 1 Se at 3.03 to 3.05 Å", "Se6": "4 Nb (2 at 2.65, 1 at 2.78 and 1 at 2.82 Å)", "Se7": "3 Nb (1 at 2.58 and 2 at 2.59 Å)", "Se9": "3 Nb (2 at 2.65 and 1 at 2.70 Å) and 1 Se at 3.03 Å", "Se10": "3 Nb at 2.62 Å"}, "shortest_distances_of_other_pairs_Å": {"Pt–Pt": 3.46}, "lowest_mixture_of_other_formulas": [{"formula": "NbSe2", "space_group": "P6_3/mmc", "share_of_atoms": 0.621, "formation_energy_eV_per_atom": -1.009, "structure_is_from": "the Materials Project"}, {"formula": "NbSe3", "space_group": "P2_1/m", "share_of_atoms": 0.276, "formation_energy_eV_per_atom": -0.801, "structure_is_from": "the Materials Project"}, {"formula": "PtSe2", "space_group": "P-3m1", "share_of_atoms": 0.103, "formation_energy_eV_per_atom": -0.443, "structure_is_from": "the Materials Project"}], "energy_above_that_mixture_meV_per_atom": -1}, "structure": {"cell": {"a": 20.345, "b": 3.461, "c": 19.449, "beta": 106.71}, "sites": [["Pt", "2a", 0, 0, 0], ["Nb", "4i", 0.1709, 0, 0.8106], ["Nb", "4i", 0.2299, 0, 0.2792], ["Nb", "4i", 0.3485, 0, 0.5568], ["Nb", "4i", 0.4218, 0, 0.0928], ["Se", "4i", 0.0212, 0, 0.1311], ["Se", "4i", 0.0512, 0, 0.3893], ["Se", "4i", 0.0968, 0, 0.5154], ["Se", "4i", 0.1218, 0, 0.0101], ["Se", "4i", 0.1699, 0, 0.6763], ["Se", "4i", 0.2447, 0, 0.4277], ["Se", "4i", 0.2931, 0, 0.0861], ["Se", "4i", 0.3018, 0, 0.8257], ["Se", "4i", 0.3605, 0, 0.699], ["Se", "4i", 0.4294, 0, 0.2295]], "relaxed_in": "r²SCAN+rVV10", "before_relaxation": {"source": "a calculated one from the Materials Project", "space_group": "C2/m", "cell": {"a": 20.89, "b": 3.489, "c": 19.717, "beta": 105.51}, "sites": [["Pt", "2a", 0, 0, 0], ["Nb", "4i", 0.1703, 0, 0.8102], ["Nb", "4i", 0.2322, 0, 0.2805], ["Nb", "4i", 0.345, 0, 0.5556], ["Nb", "4i", 0.4211, 0, 0.093], ["Se", "4i", 0.0177, 0, 0.1287], ["Se", "4i", 0.0578, 0, 0.3927], ["Se", "4i", 0.1, 0, 0.5156], ["Se", "4i", 0.1188, 0, 0.0084], ["Se", "4i", 0.1705, 0, 0.6775], ["Se", "4i", 0.2457, 0, 0.4285], ["Se", "4i", 0.2954, 0, 0.0878], ["Se", "4i", 0.2976, 0, 0.8228], ["Se", "4i", 0.3554, 0, 0.6962], ["Se", "4i", 0.427, 0, 0.2277]]}}, "notes_on_the_results": {"notes": ["Through its 4 Se, Pt shares edges with 4 Nb. Through its 6 to 8 Se, each Nb shares faces with 0 to 2 Nb, edges with 0 to 2 Pt and 4 to 6 Nb, and a corner with 0 to 1 Nb.", "The strongest bonds, judged by their lengths, form layers, and the shortest contact between those is Se–Se at 3.37 Å."]}, "run_times": {"relaxation_and_ground_state": ["The learned potential PET-MAD, first guess at the structure, which DFT may not use (29 atoms): 15 s on 4 vCPUs (AMD EPYC).", "r²SCAN+rVV10 single point, 18 runs: from 21 s (29 atoms, 20 k-points, spin-polarised) to 2.5 min (58 atoms, 40 k-points, spin-polarised, light settings) on 16 vCPUs (AMD EPYC), summing to 24 min.", "r²SCAN+rVV10 relaxation, 5 runs (spin-polarised): from 2.2 min (29 atoms, 180 k-points, 5 steps) to 12 min (58 atoms, 160 k-points, 6 steps) on 16 vCPUs (AMD EPYC), summing to 33 min.", "r²SCAN+rVV10 single point, with its SCF unconverged, 4 runs (spin-polarised, light settings): from 15 min (29 atoms, 80 k-points) to 30 min (58 atoms, 45 k-points) on 16 vCPUs (AMD EPYC), summing to 87 min.", "r²SCAN+rVV10 single point, 5 runs (spin-polarised, light settings): from 5.8 min (29 atoms, 80 k-points) to 35 min (58 atoms, 40 k-points) on 32 vCPUs, summing to 92 min.", "r²SCAN+rVV10 single point, 8 runs (spin-polarised, light settings): from 2.3 min (29 atoms, 80 k-points) to 10 min (58 atoms, 48 k-points) on 16 vCPUs (AMD EPYC), summing to 53 min.", "r²SCAN+rVV10 single point with band energies (58 atoms, 160 k-points, bands at 88 k-points, spin-polarised): 8.4 min on 16 vCPUs (AMD EPYC).", "r²SCAN+rVV10 single point with density of states (58 atoms, 30 k-points, 240-point k-mesh for the density of states, spin-polarised): 5.2 min on 16 vCPUs (AMD EPYC).", "r²SCAN+rVV10+SOC single point with density of states (58 atoms, 30 k-points, 240-point k-mesh for the density of states): 3.5 h on 32 vCPUs (AMD EPYC).", "Together these used 216 vCPU-hours."]}}